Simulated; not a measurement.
{"formula": "C24H20Cd2Cl2N12O2", "space_group": "P-1", "property": "relaxed structure and formation energy", "method": {"name": "r²SCAN+rVV10", "program": "dft", "known_error": "On molecular and organic crystals with hydrogen in our tests, none with a Hubbard U, it put 14 formation energies 0.1 eV per atom below their measured enthalpies, and made volumes 5% too small, on average. Its competing phases and elements may have used one too. Put on one zero, their energies agreed within 0.13 meV per atom in nine of ten, but about one magnetic run in fifty ended in another state."}, "notes": ["The hull is built from a list of measured and predicted phases of these elements, in the same method. Most of those were relaxed by a learned potential and then loosely by DFT, which in a few left the potential's cell as it was.", "The formation energy leaves out zero-point energy, which matters with so much hydrogen.", "An organic compound can lie far above the hull and still keep, since its bonds change only over high barriers.", "The groups are judged by their atoms' distances, and leave out bonds to metals.", "A label such as C1 counts that element's sites, in the structure's order.", "The formation energy is relative to hcp Cd, graphite, O₂ molecules, N₂ molecules, H₂ molecules and Cl₂ molecules.", "Our list of phases has no other structure of this formula, so none was compared.", "r²SCAN makes azides too stable beside N₂. In our tests without dispersion, 11 metal azides all came out below their measured formation enthalpies (Gray and Waddington, 1956, Proc. R. Soc. Lond. A 235, 106), by 0.5 to 1.1 eV for each N₃ group. So an azide can seem stable though the real one would release energy by giving off N₂.", "The gap in r²SCAN+rVV10 is typically 20 to 30% too narrow, by our tests."], "structure": {"cell": {"a": 8.374, "b": 8.819, "c": 9.984, "alpha": 72.62, "beta": 87.12, "gamma": 82.94}, "sites": [["Cd", "2i", 0.1393, 0.3292, 0.0917], ["C", "2i", 0.0555, 0.9685, 0.8786], ["C", "2i", 0.1062, 0.731, 0.6359], ["C", "2i", 0.1021, 0.926, 0.7481], ["C", "2i", 0.1415, 0.0538, 0.9439], ["C", "2i", 0.1794, 0.0248, 0.6348], ["C", "2i", 0.1929, 0.8181, 0.5228], ["C", "2i", 0.2264, 0.9688, 0.521], ["C", "2i", 0.296, 0.1194, 0.8951], ["C", "2i", 0.4208, 0.0384, 0.8376], ["C", "2i", 0.4277, 0.7407, 0.1886], ["C", "2i", 0.4389, 0.8905, 0.2036], ["C", "2i", 0.4447, 0.3291, 0.8748], ["O", "2i", 0.3423, 0.4299, 0.5203], ["N", "2i", 0.0412, 0.6758, 0.2884], ["N", "2i", 0.0499, 0.6286, 0.1918], ["N", "2i", 0.0588, 0.5845, 0.0891], ["N", "2i", 0.061, 0.7839, 0.7455], ["N", "2i", 0.0817, 0.0824, 0.0614], ["N", "2i", 0.3109, 0.2597, 0.9177], ["H", "2i", 0.0725, 0.6155, 0.6378], ["H", "2i", 0.2008, 0.1436, 0.6342], ["H", "2i", 0.2273, 0.7669, 0.4384], ["H", "2i", 0.2877, 0.0451, 0.4328], ["H", "2i", 0.3337, 0.3954, 0.4374], ["H", "2i", 0.3225, 0.6788, 0.2238], ["H", "2i", 0.3391, 0.9539, 0.2453], ["H", "2i", 0.4117, 0.9211, 0.8272], ["H", "2i", 0.4533, 0.3967, 0.5466], ["H", "2i", 0.4504, 0.4442, 0.8919], ["Cl", "2i", 0.3752, 0.2988, 0.2481]], "relaxed_in": "r²SCAN+rVV10", "before_relaxation": {"source": "a measured one from the Crystallography Open Database", "space_group": "P-1", "cell": {"a": 8.476, "b": 9.029, "c": 10.274, "alpha": 73.98, "beta": 85.72, "gamma": 84.38}, "sites": [["Cd", "2i", 0.1355, 0.3329, 0.0869], ["C", "2i", 0.0578, 0.9668, 0.883], ["C", "2i", 0.1023, 0.7388, 0.6394], ["C", "2i", 0.1054, 0.9245, 0.753], ["C", "2i", 0.1416, 0.0549, 0.9443], ["C", "2i", 0.1804, 0.0221, 0.6424], ["C", "2i", 0.1834, 0.8258, 0.5286], ["C", "2i", 0.2201, 0.9706, 0.5286], ["C", "2i", 0.2961, 0.1208, 0.8948], ["C", "2i", 0.4219, 0.0411, 0.8412], ["C", "2i", 0.4279, 0.7441, 0.1853], ["C", "2i", 0.4392, 0.8888, 0.1991], ["C", "2i", 0.4462, 0.326, 0.8738], ["O", "2i", 0.3451, 0.4127, 0.5111], ["N", "2i", 0.0345, 0.674, 0.2817], ["N", "2i", 0.0428, 0.6253, 0.1875], ["N", "2i", 0.0569, 0.5847, 0.0899], ["N", "2i", 0.0625, 0.7865, 0.7505], ["N", "2i", 0.0787, 0.0859, 0.0582], ["N", "2i", 0.3101, 0.2599, 0.9158], ["H", "2i", 0.0739, 0.6426, 0.6372], ["H", "2i", 0.2035, 0.1199, 0.6447], ["H", "2i", 0.2131, 0.7873, 0.4544], ["H", "2i", 0.2711, 0.0331, 0.4529], ["H", "2i", 0.3332, 0.3957, 0.4393], ["H", "2i", 0.3361, 0.6935, 0.2155], ["H", "2i", 0.3535, 0.9395, 0.2354], ["H", "2i", 0.412, 0.9426, 0.8327], ["H", "2i", 0.4335, 0.4001, 0.5418], ["H", "2i", 0.4559, 0.4234, 0.885], ["Cl", "2i", 0.3609, 0.2971, 0.2366]]}}, "values": {"formation_energy_eV_per_atom": -0.078, "energy_above_hull_meV_per_atom": 258, "cohesive_energy_eV_per_atom": 4.92, "band_gap_eV": 1.98, "gap_is_direct": true, "least_direct_gap_eV": 1.98, "density_g_per_cm3": 1.91, "volume_Å3_per_atom": 11.26, "magnetic_order": "none", "covalent_groups_of_non_metals_per_formula_unit": {"C24H16N6": 1, "H2O": 2, "N3": 2}, "dimensions_of_bonding": 1, "is_polar": false, "nearest_neighbours_Å": {"O–H": 0.96, "C–H": 1.08, "N–N": 1.15, "C–N": 1.33, "Cd–N": 2.26, "H–Cl": 2.29}, "neighbours": {"Cd": "5 N at 2.26 to 2.40 Å and 1 Cl at 2.52 Å", "C1, C3, C4 and C8": "1 N at 1.33 to 1.35 Å and 2 C at 1.39 to 1.48 Å", "C2 and C12": "1 H at 1.08 Å, 1 N at 1.33 Å and 1 C at 1.39 Å (N–C–C 122°)", "C5, C6, C7, C9, C10 and C11": "1 H at 1.08 to 1.09 Å and 2 C at 1.39 Å (C–C–C 118 to 120°)", "O": "2 H at 0.96 and 0.97 Å (103° apart)", "N1": "1 N at 1.15 Å", "N2": "2 N at 1.15 and 1.20 Å (178° apart)", "N3": "1 N at 1.20 Å and 2 Cd at 2.26 and 2.40 Å", "N4, N5 and N6": "2 C at 1.33 to 1.35 Å (119 to 123° apart) and 1 Cd at 2.37 to 2.39 Å", "H1, H2, H3, H4, H6, H7, H8 and H10": "1 C at 1.08 to 1.09 Å", "H5": "1 O at 0.97 Å, facing 1 Cl at 2.29 Å (O–H···Cl 167°)", "H9": "1 O at 0.96 Å, facing 1 O at 2.37 Å (O–H···O 123°)", "Cl": "1 H at 2.29 Å (bonded to another atom) and 1 Cd at 2.52 Å"}, "shortest_distances_of_other_pairs_Å": {"Cd–Cd": 3.64}, "lowest_mixture_of_other_formulas": [{"formula": "C3H6N6", "space_group": "P2_1/c", "share_of_atoms": 0.323, "formation_energy_eV_per_atom": -0.23}, {"formula": "C", "share_of_atoms": 0.315}, {"formula": "Cd(NH3)2Cl2", "space_group": "C2/m", "share_of_atoms": 0.177, "formation_energy_eV_per_atom": -0.738, "structure_is_from": "the Materials Project"}, {"formula": "NH4CH2O2N", "space_group": "Ibam", "share_of_atoms": 0.089, "formation_energy_eV_per_atom": -0.731, "structure_is_from": "the Materials Project"}, {"formula": "NH3", "space_group": "P2_13", "share_of_atoms": 0.065, "formation_energy_eV_per_atom": -0.365, "structure_is_from": "the Materials Project"}, {"formula": "CdO", "space_group": "Fm-3m", "share_of_atoms": 0.032, "formation_energy_eV_per_atom": -1.313, "structure_is_from": "the Materials Project"}], "energy_above_that_mixture_meV_per_atom": 258}, "measured": ["Measured at 298 K: a = 8.476 Å, b = 9.029 Å, c = 10.274 Å, α = 73.98°, β = 85.72° and γ = 84.38° (Wan et al., CrystEngComm, 2016; COD 7225261). The relaxed volume is 7.0% smaller. In the measured cell, the relaxed fractional coordinates put every atom but H within 0.21 Å of its measured place, and every H within 0.30 Å. A measured place of H is often rough, above all where it was found with X-rays, which hardly see H and put it too near the atom that it is bonded to. One N atom's nearest N in the measured crystal lies at 1.15 Å, and in the relaxed one those two lie 1.20 Å apart. Either the calculation or the measurement may be at fault, since published coordinates are often much less sure than the cell."], "notes_on_the_results": {"notes": ["DFT reaches this structure both by itself and after a learned potential has taken the relaxation's first steps. No distortion of lower symmetry was looked for, except any that an order of spins or orbitals brings, so the crystal may be unstable against one.", "Its volume ends 7% smaller than in the measured structure from which it began. The calculation leaves out thermal and zero-point expansion.", "Through its 5 N and 1 Cl, Cd shares an edge with 1 Cd. That count leaves out C and O.", "The strongest bonds, judged by their lengths, form chains and separate H₂O groups, and the shortest contact between those is H–H at 2.02 Å. That joins two of one kind of part, and not parts of different kinds. Between atoms other than H it is O–O at 3.01 Å.", "No moments survive from a start with parallel spins.", "The band gap is direct, at the zone-boundary point k = (0.5, 0, 0). The valence bands are as high at the zone-boundary point k = (0.5, 0, 0.5), to within 0.01 eV. Here k is in the reciprocal axes of the conventional cell."]}, "run_times": {"relaxation_and_ground_state": ["The learned potential PET-MAD, first guess at the structure, which DFT may not use (62 atoms): 22 s on 4 vCPUs (Intel Xeon).", "r²SCAN+rVV10 single point, 2 runs (62 atoms, 18 k-points, spin-polarised): 21 to 24 s each on 16 vCPUs (AMD EPYC).", "r²SCAN+rVV10 relaxation, 5 runs (62 atoms): from 17 s (18 k-points, 2 steps) to 61 s (18 k-points, 15 steps) on 16 vCPUs (AMD EPYC), summing to 3.0 min.", "r²SCAN+rVV10 single point with band energies, 2 runs (62 atoms, 18 k-points): 25 s (bands at 49 k-points) and 34 s (bands at 70 k-points) on 16 vCPUs (AMD EPYC).", "Together these used 78 vCPU-minutes."]}}